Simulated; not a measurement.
{"formula": "La2IrPd3Ge4", "space_group": "P4mm", "property": "plasma frequency and Fermi velocity", "method": {"name": "r²SCAN", "program": "The DFT code and BoltzTraP2 26.3.1", "known_error": "In our tests on 28 metals, its plasma frequencies missed the measured ones by 13% in the median and were mostly too high, most of all in the magnets Fe and FeSn, at 1.7 and 2.6 times the measured."}, "notes": ["BoltzTraP2 interpolated the bands from 276 irreducible k-points. The sums over the Fermi surface are at 300 K, without spin–orbit coupling. The plasma frequency is Drude's, unscreened. All electrons are taken to have one mean free path λ, which isn't calculated. Correlations that make electrons heavier are left out."], "structure": {"cell": {"a": 4.41, "c": 9.938}, "sites": [["La", "1a", 0, 0, 0], ["La", "1b", 0.5, 0.5, 0.4885], ["Ir", "1a", 0, 0, 0.3652], ["Pd", "1b", 0.5, 0.5, 0.1202], ["Pd", "2c", 0.5, 0, 0.7427], ["Ge", "1a", 0, 0, 0.6112], ["Ge", "1b", 0.5, 0.5, 0.8688], ["Ge", "2c", 0.5, 0, 0.2456]], "relaxed_in": "r²SCAN", "starting_structure": "a calculated one from the Materials Project"}, "values": {"plasma_frequency_eV": 4.07, "rms_fermi_velocity_1e5_m_per_s": 4.79, "resistivity_times_mean_free_path_1e-16_ohm_m2": 15.2, "lowest_plasma_frequency_eV": 2.21, "highest_plasma_frequency_eV": 4.73, "resistivity_times_mean_free_path_along_best_axis_1e-16_ohm_m2": 11.4, "resistivity_times_mean_free_path_along_worst_axis_1e-16_ohm_m2": 46.7}, "ground_state": {"method": "r²SCAN", "program": "dft", "energy_above_hull_meV_per_atom": 4, "magnetic_order": "none"}, "notes_on_the_results": {"notes": ["The plasma frequency is 4.73 eV in the ab plane and 2.21 along c, with a root mean square of 4.07. On their own k-mesh, these sums have 0.53 states per eV and atom at the Fermi level.", "The resistivity times λ is 11.4 × 10⁻¹⁶ Ω m² in the ab plane and 46.7 along c, with a harmonic mean of 15.2."]}, "run_times": {"this_property": ["r²SCAN single point with band energies (10 atoms, 256 k-points, bands at 50 k-points): 24 s on 4 vCPUs (AMD EPYC).", "r²SCAN single point with band energies, 4 runs (10 atoms, 256 k-points): from 18 s (bands at 126 k-points) to 36 s (bands at 320 k-points) on 16 vCPUs (AMD EPYC), summing to 1.8 min.", "BoltzTraP2, band interpolation and Boltzmann transport, 3 runs (10 atoms, 7 bands): from 5 s (50 irreducible k-points) to 5 s (276 irreducible k-points) on 4 vCPUs, summing to 15 s.", "Together these used 31 vCPU-minutes."]}}